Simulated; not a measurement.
{"series": "On bare MgO(100), one Mg atom takes 1 of an anionic ligand", "what_changes": "the ligand", "about": "These values are gathered from the members' own records, and the series may have further members that aren't given here. A pair of members is compared in the methods that have both. The methods disagree on it if two put it in opposite orders, each by more than any stated margin, and it's otherwise too close to tell if one is within that margin. Signs are counted likewise. A percentage is null where the mean size is within the margin. Agreement between methods doesn't show that they're right.", "quantities": [{"quantity": "the energy to take up the last ligand from its acid, in eV", "methods_and_checks": ["A model of a step in thermal atomic layer etching. Materials and reagents are varied systematically, so this pair needn't be a known or workable etch. Each value is the energy of its equation's right side less the left, so a large positive one is a very unfavourable step. What isn't in square brackets is a gas. Each gas is the one written molecule, though some would condense or form dimers, as those of Al and Ga do strongly. Plane-wave PAW DFT, with no zero-point terms. Learned potentials proposed the structures, r²SCAN+rVV10 converged them, and any other method is a single point on those. RPBE has no dispersion term, so can put a state that dispersion binds, as it does a large adsorbed molecule, far too high. This sort missed our check against whether acetylacetone etches oxide powders continuously, a little or not at all, which tests only an order. Over 9 cases, the energy of an atom's whole removal from one flat face in r²SCAN+rVV10 put 7 of 20 like pairs (35%) in the measured order, where the mark was 75% and chance gives 50%. So these energies alone don't tell which oxides an acid etches. No other acid was tested. Split afterwards, 4 of 6 pairs of one valence were right, but only 3 of the other 14. The likely reason is that these energies lack the entropy of the gas that is used up, and so favour a metal that takes more ligands. With two or more ligands on the atom, one search alone can miss a far lower form. "], "members": [{"member": "CF₃COO", "note": "[surface] + CF₃COOH → [Mg with 1 CF₃COO, 1 H].", "r²SCAN+rVV10": -2.06, "HSE06-D3(BJ)": -1.97, "rev-vdW-DF2": -1.66, "RPBE": -0.7, "ωB97M-V": -2.0}, {"member": "CH₃COO", "note": "[surface] + CH₃COOH → [Mg with 1 CH₃COO, 1 H].", "r²SCAN+rVV10": -1.62, "HSE06-D3(BJ)": -1.66, "rev-vdW-DF2": -1.35, "RPBE": -0.7, "ωB97M-V": -1.57}, {"member": "HCOO", "note": "[surface] + HCOOH → [Mg with 1 HCOO, 1 H].", "r²SCAN+rVV10": -1.65, "HSE06-D3(BJ)": -1.66, "rev-vdW-DF2": -1.38, "RPBE": -0.78, "ωB97M-V": -1.59}, {"member": "Me₂amd", "note": "[surface] + H(Me₂amd) → [Mg with 1 Me₂amd, 1 H]. Me₂amd is N,N'-dimethylacetamidinate. By a learned potential, the surface with 1 Me₂amd on its Mg atom and 1 H on its O atoms is metastable by about 0.2 eV.", "r²SCAN+rVV10": -0.93, "HSE06-D3(BJ)": -1.1, "rev-vdW-DF2": -0.69, "RPBE": 0.27, "ωB97M-V": -0.87}, {"member": "OCH₃", "note": "[surface] + CH₃OH → [Mg with 1 OCH₃, 1 H]. By a learned potential, the surface with 1 OCH₃ on its Mg atom and 1 H on its O atoms is metastable by about 1.1 eV.", "r²SCAN+rVV10": 0.44, "HSE06-D3(BJ)": 0.44, "rev-vdW-DF2": 0.5, "RPBE": 0.85, "ωB97M-V": 0.48}, {"member": "OiPr", "note": "[surface] + iPrOH → [Mg with 1 OiPr, 1 H]. OiPr is isopropoxide. By DFT, the surface with 1 OiPr on its Mg atom and 1 H on its O atoms is metastable by about 1.1 eV.", "r²SCAN+rVV10": 0.33, "HSE06-D3(BJ)": 0.27, "rev-vdW-DF2": 0.4, "RPBE": 0.94, "ωB97M-V": 0.35}, {"member": "SCH₃", "note": "[surface] + CH₃SH → [Mg with 1 SCH₃, 1 H].", "r²SCAN+rVV10": -0.54, "HSE06-D3(BJ)": -0.74, "rev-vdW-DF2": -0.36, "RPBE": 0.17, "ωB97M-V": -0.43}, {"member": "acac", "note": "[surface] + Hacac → [Mg with 1 acac, 1 H]. acac is acetylacetonate.", "r²SCAN+rVV10": -1.45, "HSE06-D3(BJ)": -1.59, "rev-vdW-DF2": -1.14, "RPBE": -0.27, "ωB97M-V": -1.48}, {"member": "acnac", "note": "[surface] + Hacnac → [Mg with 1 acnac, 1 H]. acnac is 4-iminopent-2-en-2-olate.", "r²SCAN+rVV10": -1.0, "HSE06-D3(BJ)": -1.16, "rev-vdW-DF2": -0.72, "RPBE": 0.16, "ωB97M-V": -1.01}, {"member": "dmae", "note": "[surface] + Hdmae → [Mg with 1 dmae, 1 H]. dmae is 2-dimethylaminoethoxide.", "r²SCAN+rVV10": -1.12, "HSE06-D3(BJ)": -1.24, "rev-vdW-DF2": -0.85, "RPBE": 0.31, "ωB97M-V": -1.05}, {"member": "hfac", "note": "[surface] + Hhfac → [Mg with 1 hfac, 1 H]. hfac is hexafluoroacetylacetonate.", "r²SCAN+rVV10": -2.21, "HSE06-D3(BJ)": -2.11, "rev-vdW-DF2": -1.67, "RPBE": -0.18, "ωB97M-V": -2.17}, {"member": "tfac", "note": "[surface] + Htfac → [Mg with 1 tfac, 1 H]. tfac is trifluoroacetylacetonate.", "r²SCAN+rVV10": -1.79, "HSE06-D3(BJ)": -1.82, "rev-vdW-DF2": -1.35, "RPBE": -0.05, "ωB97M-V": -1.81}], "agreement": {"margin": 0.03, "all methods but RPBE": {"on_each_member's_sign": {"agree": 12, "disagree": 0}, "on_each_pair's_order": {"agree": 61, "disagree": 0, "too_close_to_tell": 5}}, "all methods": {"on_each_member's_sign": {"agree": 8, "disagree": 4}, "on_each_pair's_order": {"agree": 49, "disagree": 13, "too_close_to_tell": 4}}, "HSE06-D3(BJ) against r²SCAN+rVV10": {"on_each_member's_sign": {"agree": 12, "disagree": 0}, "on_each_pair's_order": {"agree": 65, "disagree": 0, "too_close_to_tell": 1}, "mean_difference": -0.0617, "mean_absolute_difference_as_percent_of_the_mean_size": 7.4, "mean_absolute_difference_in_changes_between_members_as_percent_of_their_mean_size": 11.8}, "rev-vdW-DF2 against r²SCAN+rVV10": {"on_each_member's_sign": {"agree": 12, "disagree": 0}, "on_each_pair's_order": {"agree": 61, "disagree": 0, "too_close_to_tell": 5}, "mean_difference": 0.278, "mean_absolute_difference_as_percent_of_the_mean_size": 22.0, "mean_absolute_difference_in_changes_between_members_as_percent_of_their_mean_size": 16.2}, "ωB97M-V against r²SCAN+rVV10": {"on_each_member's_sign": {"agree": 12, "disagree": 0}, "on_each_pair's_order": {"agree": 65, "disagree": 0, "too_close_to_tell": 1}, "mean_difference": 0.0375, "mean_absolute_difference_as_percent_of_the_mean_size": 3.8, "mean_absolute_difference_in_changes_between_members_as_percent_of_their_mean_size": 4.8}, "RPBE against r²SCAN+rVV10": {"on_each_member's_sign": {"agree": 8, "disagree": 4}, "on_each_pair's_order": {"agree": 50, "disagree": 13, "too_close_to_tell": 3}, "mean_difference": 1.14, "mean_absolute_difference_as_percent_of_the_mean_size": 90.0, "mean_absolute_difference_in_changes_between_members_as_percent_of_their_mean_size": 55.7}}}]}